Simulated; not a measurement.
{"formula": "Ba4RhO6", "space_group": "R-3c", "property": "band gap", "method": {"name": "HSE06, without phonons or spin–orbit coupling", "program": "dft", "known_error": "In our one test on a magnet of a 4d or 5d metal HSE06's gap was about 2 eV wider than the measured one, and in 44 magnetic insulators of 3d metals it missed by 0.7 eV on average."}, "notes": ["Whether the gap is direct is judged in the zone of the magnetic cell, which is twice as large as the crystal's primitive cell and folds its bands.", "An atomic sphere holds only a third to three quarters of a 4d or 5d ion's spin.", "The remaining notes are on the crystal's structure and ground state.", "r²SCAN can choose the wrong magnetic order, or give one to a crystal that really has none."], "caution": "Some of these results are doubtful; see the notes after them.", "values": {"band_gap_eV": 1.51, "gap_type": "direct", "least_direct_gap_eV": 1.51, "sizes_of_the_largest_moments_within_atomic_spheres_μB": {"Rh": 0.59}}, "structure": {"cell": {"a": 10.223, "c": 12.652}, "sites": [["Ba", "6a", 0, 0, 0.25], ["Ba", "18e", 0.3691, 0, 0.25], ["Rh", "6b", 0, 0, 0], ["O", "36f", 0.0219, 0.176, 0.4064]], "relaxed_in": "r²SCAN", "starting_structure": "a calculated one from the Alexandria database"}, "ground_state": {"method": "r²SCAN", "program": "dft", "energy_above_hull_meV_per_atom": 0, "band_gap_eV": 0.22, "magnetic_order": "antiferromagnetic"}, "notes_on_the_results": {"notes": ["HSE06 can hold up moments and open a false gap in a compound of a 4d or 5d metal that is really a metal, as many ruthenates and molybdates are.", "The remaining notes are on the crystal's structure and ground state.", "A distortion to a lower symmetry strains the crystal by up to 0.5% and shifts atoms by up to 0.05 Å, which is averaged out in the structure that is given.", "The ground state leaves out spin–orbit coupling, which is strong on Rh, and can change or remove the moments, and with them the order and any gap."]}, "run_times": {"this_property": ["HSE06 single point with band energies, 2 runs (44 atoms, 12 k-points, spin-polarised): 2.2 min (bands at 5 k-points) and 3.0 min (bands at 6 k-points) on 32 vCPUs (AMD EPYC)."]}}